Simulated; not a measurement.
{"material": "Al0.67Sc0.33N with Y on 8.33% of the cation sites, as a (0001) film at -1% biaxial strain", "wanted": "its permittivity, stiffness and piezoelectric constants", "series": ["Wurtzites with 4 Y on cation sites, in a cell of 48 formula units, as a film at -1% strain: the host changes", "Al0.67Sc0.33N with 4 X on cation sites, in a cell of 48 formula units, as a film at -1% strain: the element X changes", "Al0.67Sc0.33N with 4 Y on cation sites, in a cell of 48 formula units, as a film: the strain changes", "Al0.67Sc0.33N with n Y on cation sites, in a cell of 48 formula units, as a film at -1% strain: the number n changes"], "method": "Plane-wave PAW DFT in our DFT code, at 0 K, in a neutral periodic cell of 48 formula units, Al28Sc16Y4N48, with a smooth cutoff centred at 570 eV (510 in HSE06). Structures were searched with the learned potential PET-MAD, and relaxed on the forces of r²SCAN+rVV10. The cations are in one fixed quasi-random arrangement. The film is a bulk cell with no surfaces, whose plane is held at this strain from the same composition's stress-free wurtzite phase (positive is tensile). Its height is free. Values in r²SCAN, PBEsol and LDA are each relaxed again in that functional, on its own lattice. Gaps are between the last filled and the first empty level on four k-points that include Γ, after a search for lower electronic states, and HSE06's are on the r²SCAN+rVV10 structures. Optical permittivities and Born charges are by perturbation theory, on k-points that our DFT code refines. The ions' harmonic response, the stiffness and the Berry phases are by finite differences on the k-point (¼, ¼, ¼).", "definitions": "Permittivities are relative and at fixed strain, stiffnesses are at fixed field, and piezoelectric constants are the proper ones. All are those of one domain, with no part from moving walls, hopping defects or a change of phase. Axis 3 is c, from a cation to the anion that it bonds along c, and the tensors are averaged about it. d33f = e33/C33 and e31f = e31 − e33·C13/C33 are a clamped film's, kt² = e33²/(e33² + ε₀·ε33·C33), and the sound speed is the longitudinal one at open circuit. Stiffnesses are the slopes of the stress in the strained state, and C13 is that of σ3. The effective polar frequency is that at which one vibration with all the Born charges' strength would give the ions' part of the permittivity. The shifts are means along axis 3, for a field or a strain along it, and linearity is tested only there. Coordinations are Hoppe's effective ones.", "known_errors": ["Mean errors of r²SCAN+rVV10 against measurements at room temperature, with marks that were set beforehand: undoped wurtzites' stiffness, 5% on 15 values (mark 10%); undoped wurtzites' piezoelectric constants, 17% on 6 values (mark 20%); undoped wurtzites' static permittivity, 8% on 5 values (mark 15%); AlScN's stiffness, 5% on 14 values (mark 10%) and 8% on 6 changes with doping (mark 50%); AlScN's piezoelectric constants e, 10% on 11 values (mark 20%) and 22% on 2 changes with doping (mark 50%); AlScN's piezoelectric constants d, 13% on 7 values (mark 30%); d33 in wurtzite alloys other than AlScN, 57% on 4 values (mark 30%), which misses; their gain in d33, 37% on 6 changes with doping (mark 50%); AlN alloys' coupling, 36% on 7 values (mark 30%) and 65% on 2 changes with doping (mark 50%), which misses; AlN alloys' sound speed, 6% on 5 values (mark 7%) and 20% on 3 changes with doping (mark 50%); AlN alloys' static permittivity, 19% on 8 values (mark 20%); wurtzites' optical permittivity, 12% on 11 values (mark 10%) and 37% on 5 changes with doping (mark 50%), which misses.", "For AlN and its alloys alone, the sizes were off by these amounts: static permittivity −35 to +15% (9 values); constants e −13 to +24% (14 values); constants d −22 to +28% (9 values); coupling −4 to +94% (7 values); stiffness −16 to +14% (19 values); optical permittivity −6 to −3% (3 values).", "Most alloys' measured values are films' or resonators', and laboratories differ by up to about half, so that error may not all be the method's. Strained films, GaN's piezoelectric constants and hosts other than AlN, GaN and ZnO weren't checked against measurements.", "Against denser k-meshes, in three alloys, the semilocal permittivities, stiffnesses and e33 moved by 0.2% at most, and the shears' e by under 2%.", "In 8 polar cells VASP, along our DFT code's patterns of shifts, differed on average by 12.6% in the ions' part of ε33, 1.2% in e33 and 0.3% in C33.", "In 12 nitride alloys, the standard deviation between two or three quasi-random arrangements was 0 to 8% in e33, 1 to 12% in d33f and 0 to 5% in ε33."], "phases": {"wurtzite": {"static_permittivity_33": {"r²SCAN+rVV10": 13.26, "r²SCAN": 13.27, "PBEsol": 14.24, "LDA": 14.05}, "static_permittivity_11": {"r²SCAN+rVV10": 10.01, "r²SCAN": 10.04, "PBEsol": 10.59, "LDA": 10.41}, "optical_permittivity_33": {"r²SCAN+rVV10": 5.37, "r²SCAN": 5.35, "PBEsol": 5.9, "LDA": 5.86}, "optical_permittivity_11": {"r²SCAN+rVV10": 5.21, "r²SCAN": 5.18, "PBEsol": 5.67, "LDA": 5.65}, "e33_C_per_m2": {"r²SCAN+rVV10": 2.28, "r²SCAN": 2.2, "PBEsol": 2.44, "LDA": 2.58}, "e31_C_per_m2": {"r²SCAN+rVV10": -0.73, "r²SCAN": -0.7, "PBEsol": -0.74, "LDA": -0.78}, "e15_C_per_m2": {"r²SCAN+rVV10": -0.36, "r²SCAN": -0.34, "PBEsol": -0.35, "LDA": -0.37}, "d33f_pm_per_V": {"r²SCAN+rVV10": 10.55, "r²SCAN": 10.09, "PBEsol": 12.63, "LDA": 12.96}, "e31f_C_per_m2": {"r²SCAN+rVV10": -2.13, "r²SCAN": -2.01, "PBEsol": -2.4, "LDA": -2.6}, "thickness_coupling_kt2_percent": {"r²SCAN+rVV10": 17.0, "r²SCAN": 15.9, "PBEsol": 19.6, "LDA": 21.2}, "C33_GPa": {"r²SCAN+rVV10": 216, "r²SCAN": 218, "PBEsol": 193, "LDA": 199}, "C11_GPa": {"r²SCAN+rVV10": 282, "r²SCAN": 282, "PBEsol": 269, "LDA": 280}, "C12_GPa": {"r²SCAN+rVV10": 153, "r²SCAN": 150, "PBEsol": 150, "LDA": 159}, "C13_GPa": {"r²SCAN+rVV10": 133, "r²SCAN": 130, "PBEsol": 131, "LDA": 140}, "C44_GPa": {"r²SCAN+rVV10": 88, "r²SCAN": 88, "PBEsol": 84, "LDA": 88}, "sound_speed_along_c_km_per_s": {"r²SCAN+rVV10": 8.48, "r²SCAN": 8.47, "PBEsol": 8.14, "LDA": 8.23}, "gap_eV": {"r²SCAN+rVV10": 3.51, "r²SCAN": 3.53, "PBEsol": 3.08, "LDA": 3.07, "HSE06": 4.37}, "lattice_constants_A": {"r²SCAN+rVV10": [3.293, 5.088], "r²SCAN": [3.295, 5.106], "PBEsol": [3.3, 5.063], "LDA": [3.277, 5.006]}, "what_explains_them_in_r²SCAN+rVV10": {"c_over_a": 1.545, "mean_u": 0.3939, "least_and_most_buckling_of_a_column_A": [0.3, 0.68], "volume_per_cation_site_A3": 23.9, "density_g_per_cm3": 3.623, "by_element": {"Al": {"coordination": 4.0, "bond_A": 1.909, "bader_charge_e": 2.49, "born_charge_11_33_e": [2.66, 2.73], "shift_against_N_pm_per_MV_per_cm": 0.26, "shift_against_N_pm_per_percent_of_strain": 0.9}, "Sc": {"coordination": 4.0, "bond_A": 2.079, "bader_charge_e": 1.87, "born_charge_11_33_e": [3.02, 3.25], "shift_against_N_pm_per_MV_per_cm": 0.46, "shift_against_N_pm_per_percent_of_strain": 2.12}, "Y": {"coordination": 4.1, "bond_A": 2.206, "bader_charge_e": 1.95, "born_charge_11_33_e": [3.23, 3.35], "shift_against_N_pm_per_MV_per_cm": 0.44, "shift_against_N_pm_per_percent_of_strain": 2.11}, "N": {"coordination": 3.7, "bond_A": 1.963, "bader_charge_e": -2.24, "born_charge_11_33_e": [-2.83, -2.95]}}, "mean_stress_in_the_plane_GPa": -2.6, "effective_polar_frequency_11_33_per_cm": [588, 479], "ions'_part_of_the_permittivity_33": {"linear": 7.88, "between fields of ±1 MV/cm": 7.87}, "with_the_ions_clamped": {"e33_C_per_m2": -0.56, "C33_GPa": 357}, "ions'_part_of_e33_C_per_m2": {"linear": 2.84, "between strains of ±0.5%": 2.85}}}}, "changes": {"from": "Al0.67Sc0.33N with Y on 8.33% of the cation sites, as a (0001) film at 0% biaxial strain", "the wurtzite phase's static permittivity along c": {"r²SCAN+rVV10": -0.68, "r²SCAN": -0.67, "PBEsol": -0.83, "LDA": -0.82, "methods_agree_on_the_sign": "yes"}, "the wurtzite phase's e33, in C/m²": {"r²SCAN+rVV10": -0.32, "r²SCAN": -0.31, "PBEsol": -0.36, "LDA": -0.36, "methods_agree_on_the_sign": "yes"}, "the wurtzite phase's d33 with its plane clamped, in pm/V": {"r²SCAN+rVV10": -2.79, "r²SCAN": -2.64, "PBEsol": -3.65, "LDA": -3.77, "methods_agree_on_the_sign": "yes"}, "the wurtzite phase's thickness coupling kt², in %": {"r²SCAN+rVV10": -4.9, "r²SCAN": -4.6, "PBEsol": -5.8, "LDA": -6.0, "methods_agree_on_the_sign": "yes"}, "the wurtzite phase's C33, in GPa": {"r²SCAN+rVV10": 21, "r²SCAN": 21, "PBEsol": 21, "LDA": 23, "methods_agree_on_the_sign": "yes"}}, "r²SCAN+rVV10_structure_of_the_wurtzite_phase": {"cell_A": [[9.88, 0.0, 0.0], [0.0, 11.408, 0.0], [0.0, 0.0, 10.176]], "fractional_positions": {"Al": "0.9982 0.0084 0.0015; 0.1639 0.2386 0.0099; 0.9966 0.1559 0.2517; 0.9940 0.0018 0.5011; 0.1549 0.2458 0.4987; 0.9970 0.1512 0.7512; 0.1602 0.9273 0.2534; 0.9974 0.5010 0.5105; 0.9950 0.6735 0.7536; 0.1614 0.9220 0.7520; 0.3355 0.1687 0.2632; 0.5078 0.4083 0.2660; 0.5108 0.2457 0.4995; 0.3366 0.4941 0.0213; 0.4991 0.7594 0.9997; 0.5087 0.9238 0.2573; 0.5107 0.7565 0.5037; 0.5000 0.9155 0.7446; 0.8362 0.2384 0.0036; 0.6665 0.1616 0.2560; 0.6718 0.9979 0.5036; 0.8337 0.2341 0.5025; 0.6721 0.1543 0.7467; 0.8290 0.9271 0.2559; 0.6709 0.5069 0.5082; 0.8322 0.7548 0.5135; 0.6682 0.6833 0.7457; 0.8368 0.9234 0.7457", "Sc": "0.1645 0.4018 0.2414; 0.9978 0.4926 0.0015; 0.1668 0.7575 0.9807; 0.1651 0.7562 0.5138; 0.3266 0.0007 0.0106; 0.4961 0.2495 0.9980; 0.3346 0.9976 0.4790; 0.3322 0.1555 0.7339; 0.5009 0.4152 0.7290; 0.3399 0.6795 0.2345; 0.3351 0.5021 0.4760; 0.3476 0.6701 0.7539; 0.6649 0.0006 0.9933; 0.8268 0.4031 0.2620; 0.8301 0.7669 0.9866; 0.6625 0.6757 0.2557", "Y": "0.1750 0.4099 0.7570; 0.9969 0.6778 0.2500; 0.8325 0.4025 0.7323; 0.6588 0.5061 0.9907", "N": "0.9952 0.9993 0.1915; 0.1654 0.2228 0.1965; 0.9955 0.1618 0.4379; 0.1484 0.4092 0.4534; 0.0009 0.9946 0.6875; 0.1482 0.2298 0.6821; 0.0014 0.1675 0.9427; 0.1790 0.4048 0.9869; 0.9914 0.4917 0.2014; 0.1746 0.7764 0.1849; 0.9884 0.6642 0.4681; 0.1466 0.9230 0.4371; 0.0047 0.5183 0.6983; 0.1603 0.7571 0.7236; 0.9936 0.6649 0.9433; 0.1525 0.9340 0.9364; 0.3375 0.0045 0.2270; 0.5018 0.2472 0.2098; 0.3336 0.1834 0.4515; 0.5208 0.4094 0.4556; 0.3309 0.9801 0.6869; 0.5178 0.2361 0.6857; 0.3207 0.1679 0.9403; 0.4738 0.4159 0.9325; 0.3490 0.4913 0.2147; 0.5049 0.7742 0.1832; 0.3468 0.6850 0.4444; 0.5212 0.9127 0.4415; 0.3390 0.5091 0.6747; 0.5140 0.7615 0.6866; 0.3469 0.6558 0.9689; 0.4884 0.9117 0.9309; 0.6655 0.0052 0.2011; 0.8322 0.2288 0.1926; 0.6693 0.1604 0.4432; 0.8322 0.4099 0.4774; 0.6656 0.9943 0.6943; 0.8358 0.2123 0.6838; 0.6748 0.1711 0.9333; 0.8358 0.3945 0.9526; 0.6569 0.4965 0.2106; 0.8192 0.7749 0.1898; 0.6728 0.6701 0.4602; 0.8338 0.9178 0.4475; 0.6624 0.5237 0.6982; 0.8353 0.7599 0.7026; 0.6535 0.6911 0.9311; 0.8457 0.9374 0.9295"}}, "run_times": ["one phase's search with PET-MAD, and its r²SCAN+rVV10 relaxations in our DFT code, 2 runs (96 atoms): 153 to 218 s each on 8 vCPUs (AMD EPYC).", "one phase's r²SCAN+rVV10 relaxations in our DFT code as a clamped film, with starts and steps from PET-MAD (96 atoms): 180 s on 8 vCPUs (Intel Xeon).", "r²SCAN+rVV10 relaxations and responses to fields and strains, for 1 phase, in our DFT code (96 atoms): 700 s on 16 vCPUs (AMD EPYC).", "the phases relaxed again in r²SCAN, in our DFT code, with steps from PET-MAD (96 atoms): 62 s on 8 vCPUs (AMD EPYC).", "r²SCAN relaxations and responses to fields and strains, for 1 phase, in our DFT code (96 atoms): 1,559 s on 16 vCPUs (Intel Xeon).", "the phases relaxed again in PBEsol, in our DFT code, with steps from PET-MAD (96 atoms): 91 s on 8 vCPUs (Intel Xeon).", "PBEsol relaxations and responses to fields and strains, for 1 phase, in our DFT code (96 atoms): 279 s on 16 vCPUs (AMD EPYC).", "the phases relaxed again in LDA, in our DFT code, with steps from PET-MAD (96 atoms): 74 s on 8 vCPUs (AMD EPYC).", "LDA relaxations and responses to fields and strains, for 1 phase, in our DFT code (96 atoms): 737 s on 16 vCPUs (Intel Xeon).", "HSE06 single points in our DFT code, with a search for lower electronic states (96 atoms): 196 s on 16 vCPUs (AMD EPYC)."]}